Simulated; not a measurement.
{"series": "added O, on bare Ni(111)", "what_changes": "the coverage", "about": "These values are gathered from the members' own records, and the series may have further members that aren't given here. A pair of members is compared in the methods that have both. The methods disagree on it if two put it in opposite orders, each by more than any stated margin, and it's otherwise too close to tell if one is within that margin. Signs are counted likewise. A percentage is null where the mean size is within the margin. Agreement between methods doesn't show that they're right.", "quantities": [{"quantity": "the mean energy of 1/2 O₂(g) → O(surface), in eV", "methods_and_checks": ["r²SCAN+rVV10, on the lowest structures that a search on learned potentials and DFT's relaxations found. A mean or a change counts from the starting surface. The cell keeps the untreated lattice, so a modified layer can be strained. Energies have no zero-point, thermal or spin–orbit terms, and none is a barrier. Against measurements, r²SCAN+rVV10 overbound atoms on metals by a mean 12% of their bonds (28% for halogens), where RPBE erred by 5%, and its shifts of levels were off by 38%. Both missed our marks."], "members": [{"member": "1.6 per nm², or 1/12 for each (1×1) cell of the unreconstructed face", "note": "The added atoms lie on the surface, and break none of its back bonds. Its own record lists a doubt.", "r²SCAN+rVV10": -2.46, "RPBE": -1.86, "rev-vdW-DF2": -2.41}, {"member": "4.8 per nm², or 1/4 for each (1×1) cell of the unreconstructed face", "note": "The added atoms lie on the surface, and break none of its back bonds. Its own record lists a doubt.", "r²SCAN+rVV10": -2.57, "RPBE": -1.92, "rev-vdW-DF2": -2.44}, {"member": "6.4 per nm², or 1/3 for each (1×1) cell of the unreconstructed face", "note": "The added atoms lie on the surface, and break none of its back bonds. Its own record lists a doubt.", "r²SCAN+rVV10": -2.42, "RPBE": -1.79, "rev-vdW-DF2": -2.3}, {"member": "9.6 per nm², or 1/2 for each (1×1) cell of the unreconstructed face", "note": "The added atoms lie on the surface, and break none of its back bonds. Its own record lists a doubt.", "r²SCAN+rVV10": -2.12, "RPBE": -1.46, "rev-vdW-DF2": -1.97}, {"member": "14.4 per nm², or 3/4 for each (1×1) cell of the unreconstructed face", "note": "Back bonds broken in the cell: 21. Added atoms that lie beneath a neighbour: 1. Atoms other than H, N, O, S and halogens that lie over 1.2 Å from the starting places that they best match: 4 Ni (up to 2.1 Å; 4 lifted by over 1.5 Å, and at most 1.8). Its own record lists a doubt.", "r²SCAN+rVV10": -2.04, "RPBE": -1.33, "rev-vdW-DF2": -1.78}, {"member": "19.2 per nm², or 1 for each (1×1) cell of the unreconstructed face", "note": "Back bonds broken in the cell: 37. Added atoms that lie beneath a neighbour: 6. Atoms other than H, N, O, S and halogens that lie over 1.2 Å from the starting places that they best match: 7 Ni (up to 3.0 Å; 6 lifted by over 1.5 Å, and at most 2.4). Its own record lists a doubt.", "r²SCAN+rVV10": -2.04, "RPBE": -1.28, "rev-vdW-DF2": -1.75}, {"member": "28.9 per nm², or 3/2 for each (1×1) cell of the unreconstructed face", "note": "Back bonds broken in the cell: 63. Added atoms that lie beneath a neighbour: 10. Atoms other than H, N, O, S and halogens that lie over 1.2 Å from the starting places that they best match: 13 Ni (up to 3.3 Å; 9 lifted by over 1.5 Å, and at most 3.0). With so many moved, another matching of the atoms could give far fewer broken and new bonds. New bonds among the surface's own atoms: 2 Ni–Ni. Its own record lists a doubt.", "r²SCAN+rVV10": -2.05, "RPBE": -1.2, "rev-vdW-DF2": -1.69}], "agreement": {"margin": 0.03, "all methods": {"on_each_member's_sign": {"agree": 7, "disagree": 0}, "on_each_pair's_order": {"agree": 17, "disagree": 0, "too_close_to_tell": 4}}, "RPBE against r²SCAN+rVV10": {"on_each_member's_sign": {"agree": 7, "disagree": 0}, "on_each_pair's_order": {"agree": 18, "disagree": 0, "too_close_to_tell": 3}, "mean_difference": 0.694, "mean_absolute_difference_as_percent_of_the_mean_size": 31.0, "mean_absolute_difference_in_changes_between_members_as_percent_of_their_mean_size": 38.2}, "rev-vdW-DF2 against r²SCAN+rVV10": {"on_each_member's_sign": {"agree": 7, "disagree": 0}, "on_each_pair's_order": {"agree": 17, "disagree": 0, "too_close_to_tell": 4}, "mean_difference": 0.194, "mean_absolute_difference_as_percent_of_the_mean_size": 8.7, "mean_absolute_difference_in_changes_between_members_as_percent_of_their_mean_size": 50.0}}}, {"quantity": "the change of the work function, in eV", "methods_and_checks": [{"for": ["1.6 per nm², or 1/12 for each (1×1) cell of the unreconstructed face", "4.8 per nm², or 1/4 for each (1×1) cell of the unreconstructed face", "6.4 per nm², or 1/3 for each (1×1) cell of the unreconstructed face", "9.6 per nm², or 1/2 for each (1×1) cell of the unreconstructed face"], "about": "r²SCAN+rVV10, on the lowest structures that a search on learned potentials and DFT's relaxations found. A mean or a change counts from the starting surface. The cell keeps the untreated lattice, so a modified layer can be strained. Energies have no zero-point, thermal or spin–orbit terms, and none is a barrier. Against measurements, r²SCAN+rVV10 overbound atoms on metals by a mean 12% of their bonds (28% for halogens), where RPBE erred by 5%, and its shifts of levels were off by 38%. Both missed our marks."}, {"for": ["14.4 per nm², or 3/4 for each (1×1) cell of the unreconstructed face", "19.2 per nm², or 1 for each (1×1) cell of the unreconstructed face", "28.9 per nm², or 3/2 for each (1×1) cell of the unreconstructed face"], "about": "r²SCAN+rVV10, on the lowest structures that a search on learned potentials and DFT's relaxations found. A mean or a change counts from the starting surface. The cell keeps the untreated lattice, so a modified layer can be strained. Energies have no zero-point, thermal or spin–orbit terms, and none is a barrier. Against measurements, r²SCAN+rVV10 overbound atoms on metals by a mean 12% of their bonds (28% for halogens), where RPBE erred by 5%, and its shifts of levels were off by 38%. Both missed our marks. A rebuilt layer's shift of levels depends on the structure that its search ended in, which all the methods share. In 76 such layers a second search moved it by a mean 22% (0.24 eV) in r²SCAN+rVV10, and by up to 2 eV, with a change of sign. It moved 78 plain overlayers' shifts by a mean 4%, and seven of those by 0.05 to 0.5 eV."}], "members": [{"member": "1.6 per nm², or 1/12 for each (1×1) cell of the unreconstructed face", "note": "Its own record lists a doubt.", "r²SCAN+rVV10": 0.29, "RPBE": 0.21, "rev-vdW-DF2": 0.21}, {"member": "4.8 per nm², or 1/4 for each (1×1) cell of the unreconstructed face", "note": "Its own record lists a doubt.", "r²SCAN+rVV10": 0.85, "RPBE": 0.62, "rev-vdW-DF2": 0.64}, {"member": "6.4 per nm², or 1/3 for each (1×1) cell of the unreconstructed face", "note": "Its own record lists a doubt.", "r²SCAN+rVV10": 1.38, "RPBE": 0.98, "rev-vdW-DF2": 0.97}, {"member": "9.6 per nm², or 1/2 for each (1×1) cell of the unreconstructed face", "note": "Its own record lists a doubt.", "r²SCAN+rVV10": 1.8, "RPBE": 1.2, "rev-vdW-DF2": 1.18}, {"member": "14.4 per nm², or 3/4 for each (1×1) cell of the unreconstructed face", "note": "Its own record lists a doubt.", "r²SCAN+rVV10": 0.63, "RPBE": 0.36, "rev-vdW-DF2": 0.4}, {"member": "19.2 per nm², or 1 for each (1×1) cell of the unreconstructed face", "note": "Its own record lists a doubt.", "r²SCAN+rVV10": 0.57, "RPBE": 0.3, "rev-vdW-DF2": 0.36}, {"member": "28.9 per nm², or 3/2 for each (1×1) cell of the unreconstructed face", "note": "Its own record lists a doubt.", "r²SCAN+rVV10": 0.67, "RPBE": 0.2, "rev-vdW-DF2": 0.26}], "agreement": {"margin": 0.03, "RPBE against r²SCAN+rVV10": {"on_each_member's_sign": {"agree": 7, "disagree": 0}, "on_each_pair's_order": {"agree": 18, "disagree": 2, "too_close_to_tell": 1}, "mean_difference": -0.331, "mean_absolute_difference_as_percent_of_the_mean_size": 37.5, "mean_absolute_difference_in_changes_between_members_as_percent_of_their_mean_size": 34.1}, "rev-vdW-DF2 against r²SCAN+rVV10": {"on_each_member's_sign": {"agree": 7, "disagree": 0}, "on_each_pair's_order": {"agree": 19, "disagree": 2}, "mean_difference": -0.31, "mean_absolute_difference_as_percent_of_the_mean_size": 35.1, "mean_absolute_difference_in_changes_between_members_as_percent_of_their_mean_size": 34.9}}}, {"quantity": "the energy to take off Ni(g), in eV", "methods_and_checks": ["r²SCAN+rVV10. Each value is one local removal from the lowest structure that a search found, with ligands from within 5 Å. What stays behind was only relaxed, so a value is an upper bound, and can jump by several eV between members with the atom that was within reach and how well its hole heals. All the methods share those structures, so their agreement doesn't make such a jump a trend in etching. None has been checked against a measurement. The cell keeps the untreated lattice, so a modified layer can be strained. Energies have no zero-point, thermal or spin–orbit terms, and none is a barrier."], "members": [{"member": "1.6 per nm², or 1/12 for each (1×1) cell of the unreconstructed face", "note": "Bonds cut: 9 Ni–Ni and 1 Ni–O. Its own record lists a doubt.", "r²SCAN+rVV10": 6.4, "RPBE": 5.29, "rev-vdW-DF2": 6.25}, {"member": "4.8 per nm², or 1/4 for each (1×1) cell of the unreconstructed face", "note": "Bonds cut: 9 Ni–Ni and 1 Ni–O. With the rest in its lowest known form it would be 6.25 eV in r²SCAN+rVV10, by a run with a doubt. Its own record lists a doubt.", "r²SCAN+rVV10": 6.46, "RPBE": 5.33, "rev-vdW-DF2": 6.29}, {"member": "6.4 per nm², or 1/3 for each (1×1) cell of the unreconstructed face", "note": "Bonds cut: 9 Ni–Ni and 1 Ni–O. Its own record lists a doubt.", "r²SCAN+rVV10": 6.14, "RPBE": 5.02, "rev-vdW-DF2": 5.98}, {"member": "9.6 per nm², or 1/2 for each (1×1) cell of the unreconstructed face", "note": "Bonds cut: 9 Ni–Ni and 1 Ni–O. Its own record lists a doubt.", "r²SCAN+rVV10": 5.34, "RPBE": 4.72, "rev-vdW-DF2": 5.43}, {"member": "14.4 per nm², or 3/4 for each (1×1) cell of the unreconstructed face", "note": "Bonds cut: 9 Ni–Ni and 1 Ni–O. Its own record lists a doubt.", "r²SCAN+rVV10": 5.65, "RPBE": 4.95, "rev-vdW-DF2": 5.82}, {"member": "19.2 per nm², or 1 for each (1×1) cell of the unreconstructed face", "note": "Bonds cut: 6 Ni–Ni and 1 Ni–O. Its own record lists a doubt.", "r²SCAN+rVV10": 5.77, "RPBE": 4.53, "rev-vdW-DF2": 5.56}, {"member": "28.9 per nm², or 3/2 for each (1×1) cell of the unreconstructed face", "note": "Bonds cut: 3 Ni–Ni and 4 Ni–O. Its own record lists a doubt.", "r²SCAN+rVV10": 5.55, "RPBE": 3.82, "rev-vdW-DF2": 4.91}], "agreement": {"margin": 0.03, "all methods": {"on_each_member's_sign": {"agree": 7, "disagree": 0}, "on_each_pair's_order": {"agree": 18, "disagree": 3}}, "RPBE against r²SCAN+rVV10": {"on_each_member's_sign": {"agree": 7, "disagree": 0}, "on_each_pair's_order": {"agree": 18, "disagree": 3}, "mean_difference": -1.09, "mean_absolute_difference_as_percent_of_the_mean_size": 18.5, "mean_absolute_difference_in_changes_between_members_as_percent_of_their_mean_size": 79.8}, "rev-vdW-DF2 against r²SCAN+rVV10": {"on_each_member's_sign": {"agree": 7, "disagree": 0}, "on_each_pair's_order": {"agree": 19, "disagree": 2}, "mean_difference": -0.153, "mean_absolute_difference_as_percent_of_the_mean_size": 3.8, "mean_absolute_difference_in_changes_between_members_as_percent_of_their_mean_size": 55.0}}}, {"quantity": "the energy to take off NiO(g), in eV", "methods_and_checks": ["r²SCAN+rVV10. Each value is one local removal from the lowest structure that a search found, with ligands from within 5 Å. What stays behind was only relaxed, so a value is an upper bound, and can jump by several eV between members with the atom that was within reach and how well its hole heals. All the methods share those structures, so their agreement doesn't make such a jump a trend in etching. None has been checked against a measurement. The cell keeps the untreated lattice, so a modified layer can be strained. Energies have no zero-point, thermal or spin–orbit terms, and none is a barrier."], "members": [{"member": "1.6 per nm², or 1/12 for each (1×1) cell of the unreconstructed face", "note": "Bonds cut: 9 Ni–Ni and 2 Ni–O. It had 1 of its 1 ligand already. Its own record lists a doubt.", "r²SCAN+rVV10": 7.01, "RPBE": 5.28, "rev-vdW-DF2": 6.45}, {"member": "4.8 per nm², or 1/4 for each (1×1) cell of the unreconstructed face", "note": "Bonds cut: 9 Ni–Ni and 3 Ni–O. It had none of its 1 ligand, and took 1 from other atoms. Its own record lists a doubt.", "r²SCAN+rVV10": 6.61, "RPBE": 4.83, "rev-vdW-DF2": 5.99}, {"member": "6.4 per nm², or 1/3 for each (1×1) cell of the unreconstructed face", "note": "Bonds cut: 9 Ni–Ni and 2 Ni–O. It had 1 of its 1 ligand already. Its own record lists a doubt.", "r²SCAN+rVV10": 6.63, "RPBE": 4.8, "rev-vdW-DF2": 5.96}, {"member": "9.6 per nm², or 1/2 for each (1×1) cell of the unreconstructed face", "note": "Bonds cut: 9 Ni–Ni and 2 Ni–O. It had 1 of its 1 ligand already. Its own record lists a doubt.", "r²SCAN+rVV10": 5.45, "RPBE": 3.72, "rev-vdW-DF2": 4.8}, {"member": "14.4 per nm², or 3/4 for each (1×1) cell of the unreconstructed face", "note": "Bonds cut: 3 Ni–Ni and 5 Ni–O. It had 1 of its 1 ligand already. Its own record lists a doubt.", "r²SCAN+rVV10": 6.08, "RPBE": 4.9, "rev-vdW-DF2": 5.82}, {"member": "19.2 per nm², or 1 for each (1×1) cell of the unreconstructed face", "note": "Bonds cut: 5 Ni–O and 2 Ni–Ni. It had 1 of its 1 ligand already. Its own record lists a doubt.", "r²SCAN+rVV10": 6.58, "RPBE": 4.81, "rev-vdW-DF2": 5.95}, {"member": "28.9 per nm², or 3/2 for each (1×1) cell of the unreconstructed face", "note": "Bonds cut: 2 Ni–Ni and 6 Ni–O. It had 1 of its 1 ligand already. Its own record lists a doubt.", "r²SCAN+rVV10": 6.25, "RPBE": 4.21, "rev-vdW-DF2": 5.91}], "agreement": {"margin": 0.03, "all methods": {"on_each_member's_sign": {"agree": 7, "disagree": 0}, "on_each_pair's_order": {"agree": 14, "disagree": 4, "too_close_to_tell": 3}}, "RPBE against r²SCAN+rVV10": {"on_each_member's_sign": {"agree": 7, "disagree": 0}, "on_each_pair's_order": {"agree": 14, "disagree": 4, "too_close_to_tell": 3}, "mean_difference": -1.72, "mean_absolute_difference_as_percent_of_the_mean_size": 27.0, "mean_absolute_difference_in_changes_between_members_as_percent_of_their_mean_size": 46.1}, "rev-vdW-DF2 against r²SCAN+rVV10": {"on_each_member's_sign": {"agree": 7, "disagree": 0}, "on_each_pair's_order": {"agree": 18, "disagree": 0, "too_close_to_tell": 3}, "mean_difference": -0.533, "mean_absolute_difference_as_percent_of_the_mean_size": 8.4, "mean_absolute_difference_in_changes_between_members_as_percent_of_their_mean_size": 31.3}}}]}